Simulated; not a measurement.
{"series": "Loss of OH from Mg(OH)Z as a radical, in the gas", "what_changes": "the ligand Z, which stays", "about": "These values are gathered from the members' own records, and the series may have further members that aren't given here. A pair of members is compared in the methods that have both. The methods disagree on it if two put it in opposite orders, each by more than any stated margin, and it's otherwise too close to tell if one is within that margin. Signs are counted likewise. A percentage is null where the mean size is within the margin. Agreement between methods doesn't show that they're right.", "quantities": [{"quantity": "the reaction's enthalpy at 298 K, in kJ/mol", "methods_and_checks": ["Single points, in Gaussian bases, on PBE0-D3(BJ) structures, with shared vibrational and spin–orbit terms. CCSD(T) is in a triple-zeta basis, with MP2's correction to quadruple zeta. A member may never have been made. The check that follows covers only the members that are marked as within it. On 36 measured main-group bond enthalpies (nearly all to H, halogens or alkyls, and none of them to Ga or In), ωB97M-V is off by a mean of 10 kJ/mol (3.1%), and passes the marks that were set beforehand."], "members": [{"member": "MgCp(OH) (Z = Cp)", "ωB97M-V": 459.4, "PBE0-D3(BJ)": 430.9, "r²SCAN-D4": 436.6, "ωB97M(2)": 442.9, "CCSD(T)": 455.6}, {"member": "MgCl(OH) (Z = Cl)", "ωB97M-V": 453.9, "PBE0-D3(BJ)": 426.3, "r²SCAN-D4": 432.9, "ωB97M(2)": 438.7, "CCSD(T)": 453.1}, {"member": "Mg(OH)2 (Z = OH, hydroxo)", "ωB97M-V": 455.7, "PBE0-D3(BJ)": 428.0, "r²SCAN-D4": 433.0, "ωB97M(2)": 438.8, "CCSD(T)": 454.4}], "agreement": {"margin": 4.0, "all methods": {"on_each_member's_sign": {"agree": 3, "disagree": 0}, "on_each_pair's_order": {"agree": 0, "disagree": 0, "too_close_to_tell": 3}}, "PBE0-D3(BJ) against ωB97M-V": {"on_each_member's_sign": {"agree": 3, "disagree": 0}, "on_each_pair's_order": {"agree": 1, "disagree": 0, "too_close_to_tell": 2}, "mean_difference": -27.9, "mean_absolute_difference_as_percent_of_the_mean_size": 6.1, "mean_absolute_difference_in_changes_between_members_as_percent_of_their_mean_size": null}, "r²SCAN-D4 against ωB97M-V": {"on_each_member's_sign": {"agree": 3, "disagree": 0}, "on_each_pair's_order": {"agree": 0, "disagree": 0, "too_close_to_tell": 3}, "mean_difference": -22.2, "mean_absolute_difference_as_percent_of_the_mean_size": 4.9, "mean_absolute_difference_in_changes_between_members_as_percent_of_their_mean_size": null}, "ωB97M(2) against ωB97M-V": {"on_each_member's_sign": {"agree": 3, "disagree": 0}, "on_each_pair's_order": {"agree": 1, "disagree": 0, "too_close_to_tell": 2}, "mean_difference": -16.2, "mean_absolute_difference_as_percent_of_the_mean_size": 3.6, "mean_absolute_difference_in_changes_between_members_as_percent_of_their_mean_size": null}, "CCSD(T) against ωB97M-V": {"on_each_member's_sign": {"agree": 3, "disagree": 0}, "on_each_pair's_order": {"agree": 0, "disagree": 0, "too_close_to_tell": 3}, "mean_difference": -1.97, "mean_absolute_difference_as_percent_of_the_mean_size": 0.4, "mean_absolute_difference_in_changes_between_members_as_percent_of_their_mean_size": null}}}, {"quantity": "the length of the bond that breaks, in Å", "methods_and_checks": ["Relaxed in PBE0-D3(BJ), in the DFT code. On 33 measured gas-phase bond lengths, PBE0-D3(BJ) is off by a mean of 0.009 Å (0.5%), and passes the marks that were set beforehand."], "members": [{"member": "MgCp(OH) (Z = Cp)", "PBE0-D3(BJ)": 1.79}, {"member": "MgCl(OH) (Z = Cl)", "PBE0-D3(BJ)": 1.761}, {"member": "Mg(OH)2 (Z = OH, hydroxo)", "PBE0-D3(BJ)": 1.774}]}]}